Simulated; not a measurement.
{"formula": "KPb2YBr8", "space_group": "P2/m", "property": "spin–orbit splittings at the band edges", "method": {"name": "r²SCAN with spin–orbit coupling", "program": "dft", "known_error": "In our tests on 11 semiconductors with no atom heavier than tellurium, r²SCAN's split-off energies were typically 5% under the measured ones (in Carrier and Wei, arXiv:cond-mat/0403409), while its gaps are usually too narrow, and its spin splittings have had only one test against measurement (Sakano et al., arXiv:1205.3005)."}, "notes": ["The bands, and so the gap, were made self-consistent with spin–orbit coupling, with no atom moved.", "The crystal has an inversion, which with time reversal keeps every level twofold, so no band's spins are split.", "The ground state's gap with the coupling is from another run, whose band edges were sought in another way.", "Coordinates of k are in the reciprocal axes of the conventional cell.", "The remaining notes are on the crystal's structure and ground state.", "The gap of a halide in r²SCAN+rVV10 is typically 25 to 35% too narrow, by our tests.", "With spin–orbit coupling a gap in r²SCAN+rVV10 is usually too narrow, so it needn't be nearer the real one than the gap without."], "structure": {"cell": {"a": 6.714, "b": 9.012, "c": 7.093, "beta": 90.69}, "sites": [["K", "1a", 0, 0, 0], ["Pb", "2l", 0.5, 0.2494, 0.5], ["Y", "1b", 0, 0.5, 0], ["Br", "2m", 0.2559, 0, 0.6295], ["Br", "2n", 0.2265, 0.5, 0.6674], ["Br", "4o", 0.2498, 0.2791, 0.1439]], "relaxed_in": "r²SCAN+rVV10", "starting_structure": "a calculated one from the Alexandria database"}, "values": {"r²SCAN_gap_without_the_coupling_eV": 3.46, "r²SCAN_gap_with_the_coupling_eV": 2.8, "valence_top_at": "zone-boundary point k = (0.5, 0, 0)", "conduction_bottom_at": "zone-boundary point k = (0.5, 0, 0)", "valence_spin_splitting_meV": 0, "valence_spin_splitting_coefficient_α_eV_Å": 0, "conduction_spin_splitting_meV": 0, "conduction_spin_splitting_coefficient_α_eV_Å": 0}, "ground_state": {"method": "r²SCAN+rVV10", "program": "dft", "energy_above_hull_meV_per_atom": 54, "magnetic_order": "none"}, "notes_on_the_results": {"notes": ["Without the coupling, neither edge is a threefold level that lies clear of the other bands, so no split-off energy is given."]}, "run_times": {"this_property": ["r²SCAN single point, 2 runs (12 atoms): 10 s (24 k-points) and 21 s (96 k-points) on 4 vCPUs (Intel Xeon).", "r²SCAN single point with band energies, 2 runs (12 atoms, 24 k-points): 10 s (bands at 70 k-points) and 11 s (bands at 48 k-points) on 16 vCPUs (Intel Xeon).", "r²SCAN single point with band energies (12 atoms, 24 k-points, bands at 20 k-points): 15 s on 4 vCPUs (Intel Xeon).", "r²SCAN+SOC single point with band energies (12 atoms, 24 k-points, with a search for the band edges over many further k-points): 19 s on 16 vCPUs (Intel Xeon).", "Together these used 14 vCPU-minutes."]}}